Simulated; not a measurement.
{"subject": "Diffusion of Ir along the coincidence interface of Mo(110) with β-Si3N4(0001)", "series": ["Solutes and the host's own atoms diffusing along the coincidence interface of Mo(110) with β-Si3N4(0001), in which the moving element changes", "Diffusion of Ir along interfaces of Mo (bcc), in which the liner or cap changes"], "method": "Plane-wave PAW r²SCAN, at a cutoff of 570 eV, with no spin–orbit coupling, zero-point energy, tunnelling or entropy. The periodic cell has 202 sites and one defect, 7.7 Å from its images. Its size is fixed, as are the atoms at its second interface, 13.0 Å away through the Mo and 12.1 Å on the other side. The perfect crystal's cell has 128 sites, and meshes that are about as dense. A learned potential proposed the defect's forms and the hops between them, some of several atoms at once, from 4.5 Å into the Mo, where heights are negative, to 1.0 Å beyond the interface. The guest wasn't tried on the sites of the Si3N4 or inside that, where it may lie lower. An optimiser of ours then relaxed on r²SCAN's forces the forms that might be lowest, and the forms and saddles of the lowest routes, aiming at 0.03 eV/Å, on 3 k-points and with a Gaussian smearing of 0.25 eV. Those runs had no spin. It passed by those of the host's hops that the potential, corrected by the case's DFT results, put about 0.3 eV or more under their route's top. For some lesser hop it found only a path that stays under the route's top, and no saddle. Hops in which atoms pass from site to site in a ring round the cell were left out. Each relaxed hop was traced from end to end, in steps that move no atom by more than about 1 Å, so a short one may have no points but its ends and its top. No frequencies were calculated. Each energy is a single point on 24 k-points, with a search for lower electronic states, extrapolated from a smearing of 0.15 eV. There the program solves a few k-points and interpolates to the rest, and the search's trials take a coarser mesh. The other methods are such single points on r²SCAN's deciding structures, on 24 k-points, scaled to their own volume of Mo: PBEsol (480 eV, lengths × 0.9932) and RPBE (480 eV, lengths × 1.008). Lengths, charges and moments are r²SCAN's. A route is a chain of hops that carries Ir on without end, at least partly along the named direction, and its migration barrier is its highest point over that defect's lowest form. A guest and its vacancy or extra atom travel together, within about half the cell's width, so routes on which they part are left out. Each activation energy counts from the lowest state in its own cell, so where the interface binds the mover it can have a higher one than the crystal and still carry more. An activation energy adds the cost of forming that defect from the lowest state of Ir in the same cell, with the host's atoms taken from or given to the perfect crystal.", "known_errors": "In random cases without a gap, a second search, twice as hard and on another potential, changed the easiest direction's value by 0.03 eV on average (2% of the mean value), and by over 0.1 eV in 4 of 32, and the other direction's by 0.02 eV on average (1% of the mean value), and by over 0.1 eV in 3 of 32. In tests, mostly of metals' grain boundaries, a new search in a cell of about twice the area changed the easiest direction's value by 0.15 eV on average (8% of the mean value), and by over 0.1 eV in 7 of 12, and the other direction's by 0.13 eV on average (6% of the mean value), and by over 0.1 eV in 3 of 11. One ordered boundary or interface at 0 K isn't a real one, which is more disordered and has many routes.", "lab_check": "This sort missed its lab check, of activation energies along wires' interfaces. Differences between liners or caps were off by 0.39 eV, or 128% of their measured size. Real liners and caps are often amorphous, and ours are crystals.", "clean_interface": {"method": "r²SCAN", "surface_cells_of_wire_and_partner": [15, 2], "angle_between_their_shortest_lattice_vectors_deg": 19.5, "wire_strain_percent": 0, "partner_principal_strains_percent": [3.6, 1.5], "wire_thickness_A": 13.0, "partner_thickness_A": 12.1, "wire_atoms_in_a_full_layer": 15, "wire_atoms_added_at_the_interface": 0, "wires_outer_layers": [{"atoms": 15, "spacing_from_the_partners_first_layer_A": 1.93}], "pairs_across_the_interface": {"Mo-N": {"shortest_A": 2.11, "within_2.7_A": {"pairs_per_nm2": 15.2, "mean_A": 2.3}}, "Mo-Si": {"shortest_A": 2.39, "within_3.18_A": {"pairs_per_nm2": 18.0, "mean_A": 2.68}}}, "work_of_parting_one_layer_within_the_wire_J_m2": 5.85, "found_by": "learned potentials' searches over translations and the number of the wire's atoms, with the lowest forms relaxed in r²SCAN. The orientation and termination were chosen, and the interface was kept sharp."}, "in_the_perfect_crystal": [{"defect": "Ir on a site", "searched": {"PET-MAD": {"starts": 5, "forms": 1}, "r²SCAN": {"forms": 1}}, "forms": [{"form": "A", "Ir": {"neighbours_A": {"Mo": [2.76, 2.76, 2.76, 2.76, 2.76, 2.76, 2.76, 2.76, 3.1, 3.11, 3.11, 3.11, 3.11, 3.11]}, "next_atom_beyond_those_A": 4.45, "Voronoi_volume_A3": 15.9, "from_the_nearest_Mo_site_A": 0.0, "Bader_charge_e": -1.39}, "over_the_lowest_form_eV": {"r²SCAN": 0.0}}], "lowest_form_over_the_lowest_state_of_Ir_here_eV": {"r²SCAN": 0.0, "PBEsol": 0.0, "RPBE": 0.0}}, {"defect": "Ir in place of Mo, with one Mo vacancy", "searched": {"PET-MAD": {"starts": 25, "forms": 5, "paths": 10}, "r²SCAN": {"forms": 2, "paths": 2, "further_tops_looked_at": 1}}, "forms": [{"form": "A", "Ir": {"neighbours_A": {"Mo": [2.73, 2.73, 2.73, 2.73, 2.75, 2.75, 2.75, 3.09, 3.09, 3.09, 3.13, 3.13, 3.13]}, "next_atom_beyond_those_A": 4.43, "Voronoi_volume_A3": 17.1, "from_the_nearest_Mo_site_A": 0.01, "Bader_charge_e": -1.34}, "emptiest_Mo_site_before_it_was_emptied": {"neighbours_A": {"Mo": [2.73, 2.73, 2.73, 2.73, 2.73, 2.73, 2.73, 2.73, 3.15, 3.15, 3.15, 3.15, 3.15, 3.15]}, "next_atom_beyond_those_A": 4.46, "Voronoi_volume_A3": 15.6}, "nearest_atom_to_that_site_now_A": 2.67, "Ir_to_that_A": 2.72, "over_the_lowest_form_eV": {"r²SCAN": 0.0}}, {"form": "B", "Ir": {"neighbours_A": {"Mo": [2.72, 2.72, 2.72, 2.72, 2.78, 2.78, 2.78, 2.78, 3.1, 3.11, 3.11, 3.11, 3.17]}, "next_atom_beyond_those_A": 4.39, "Voronoi_volume_A3": 16.1, "from_the_nearest_Mo_site_A": 0.04, "Bader_charge_e": -1.44}, "emptiest_Mo_site_before_it_was_emptied": {"neighbours_A": {"Mo": [2.73, 2.73, 2.73, 2.73, 2.73, 2.73, 2.73, 2.73, 3.15, 3.15, 3.15, 3.15, 3.15, 3.15]}, "next_atom_beyond_those_A": 4.46, "Voronoi_volume_A3": 15.6}, "nearest_atom_to_that_site_now_A": 2.71, "Ir_to_that_A": 3.11, "over_the_lowest_form_eV": {"r²SCAN": 0.31}}], "lowest_form_over_the_lowest_state_of_Ir_here_eV": {"r²SCAN": 2.52, "PBEsol": 2.48, "RPBE": 2.27}, "main_hops": [{"hop": 1, "between_forms": ["A", "A"], "atoms_that_move_A": [["Ir", 2.71]], "Ir_at_the_top": {"neighbours_A": {"Mo": [2.66, 2.66, 2.66, 2.66, 2.66, 2.66]}, "next_atom_beyond_those_A": 3.35, "Voronoi_volume_A3": 19.0, "Bader_charge_e": -1.11}, "top_over_its_two_ends_eV": {"r²SCAN": [1.16, 1.16]}, "top_over_the_lowest_form_eV": {"r²SCAN": 1.16}}, {"hop": 2, "between_forms": ["A", "B"], "atoms_that_move_A": [["Mo", 2.66]], "Mo_at_the_top": {"neighbours_A": {"Mo": [2.65, 2.65, 2.65, 2.65, 2.73], "Ir": [2.65]}, "next_atom_beyond_those_A": 3.26, "Voronoi_volume_A3": 19.2, "Bader_charge_e": 0.27}, "top_over_its_two_ends_eV": {"r²SCAN": [1.26, 0.95]}, "top_over_the_lowest_form_eV": {"r²SCAN": 1.26}}], "lowest_route_in_any_direction": {"hops_in_a_repeat": 5, "repeat_A": 2.74, "highest_hop": 2, "migration_barrier_eV": {"r²SCAN": 1.26, "PBEsol": 1.14, "RPBE": 1.09}}}, {"defect": "Ir as an interstitial, or on a site beside an interstitial Mo atom", "not_calculated": "The learned potential put this defect's forms, and any routes that it found, over 1 eV above another's."}], "at_the_interface": [{"defect": "Ir on a site", "searched": {"PET-MAD": {"starts": 46, "forms": 31}, "r²SCAN": {"forms": 1}}, "forms": [{"form": "A", "Ir": {"height_A": -1.17, "neighbours_A": {"Si": [2.34], "Mo": [2.55, 2.68, 2.7, 2.77, 2.79, 2.84, 2.92, 3.02, 3.02]}, "next_atom_beyond_those_A": 3.1, "Voronoi_volume_A3": 15.4, "from_the_nearest_Mo_site_A": 0.15, "Bader_charge_e": -1.69}, "over_the_lowest_form_eV": {"r²SCAN": 0.0}}], "lowest_form_over_the_lowest_state_of_Ir_here_eV": {"r²SCAN": 0.0, "PBEsol": 0.0, "RPBE": 0.0}}, {"defect": "Ir in place of Mo, with one Mo vacancy", "searched": {"PET-MAD": {"starts": 330, "forms": 342, "paths": 465}, "r²SCAN": {"forms": 38, "paths": 28, "further_tops_looked_at": 9}}, "forms": [{"form": "A", "Ir": {"height_A": -1.19, "neighbours_A": {"Si": [2.37], "Mo": [2.54, 2.68, 2.7, 2.73, 2.75, 2.78, 2.92, 2.98]}, "next_atom_beyond_those_A": 3.08, "Voronoi_volume_A3": 15.6, "from_the_nearest_Mo_site_A": 0.14, "Bader_charge_e": -1.59}, "emptiest_Mo_site_before_it_was_emptied": {"height_A": -0.87, "neighbours_A": {"N": [2.23, 2.56], "Si": [2.61, 2.66], "Mo": [2.72, 2.78, 2.8, 2.81, 2.84, 2.94]}, "next_atom_beyond_those_A": 3.13, "Voronoi_volume_A3": 14.8}, "nearest_atom_to_that_site_now_A": 2.1, "Ir_to_that_A": 3.08, "over_the_lowest_form_eV": {"r²SCAN": 0.0}}, {"form": "B", "Ir": {"height_A": -0.88, "neighbours_A": {"N": [2.35], "Si": [2.58], "Mo": [2.64, 2.72, 2.78, 2.78, 2.82, 3.01, 3.05]}, "next_atom_beyond_those_A": 3.2, "Voronoi_volume_A3": 16.6, "from_the_nearest_Mo_site_A": 0.11, "Bader_charge_e": -0.94}, "emptiest_Mo_site_before_it_was_emptied": {"height_A": -1.13, "neighbours_A": {"N": [2.26], "Mo": [2.58, 2.64, 2.7, 2.71, 2.83, 2.86, 3.01], "Si": [2.76, 2.77, 2.87]}, "next_atom_beyond_those_A": 3.08, "Voronoi_volume_A3": 14.6}, "nearest_atom_to_that_site_now_A": 2.24, "Ir_to_that_A": 2.73, "over_the_lowest_form_eV": {"r²SCAN": 1.22}}, {"form": "C", "Ir": {"height_A": -1.19, "neighbours_A": {"Si": [2.36], "Mo": [2.58, 2.62, 2.71, 2.79, 2.89, 2.92, 2.98, 3.04]}, "next_atom_beyond_those_A": 3.16, "Voronoi_volume_A3": 17.1, "from_the_nearest_Mo_site_A": 0.03, "Bader_charge_e": -1.6}, "emptiest_Mo_site_before_it_was_emptied": {"height_A": -3.22, "neighbours_A": {"Mo": [2.62, 2.65, 2.68, 2.71, 2.71, 2.72, 2.75, 2.8, 3.1, 3.11, 3.13, 3.15, 3.23, 3.25]}, "next_atom_beyond_those_A": 4.3, "Voronoi_volume_A3": 15.3}, "nearest_atom_to_that_site_now_A": 2.61, "Ir_to_that_A": 2.61, "over_the_lowest_form_eV": {"r²SCAN": 1.69}}, {"form": "D", "Ir": {"height_A": -3.08, "neighbours_A": {"Mo": [2.69, 2.7, 2.73, 2.76, 2.76, 2.77, 2.82, 2.95, 2.95, 3.1, 3.12, 3.14, 3.23]}, "next_atom_beyond_those_A": 4.16, "Voronoi_volume_A3": 16.9, "from_the_nearest_Mo_site_A": 0.16, "Bader_charge_e": -1.31}, "emptiest_Mo_site_before_it_was_emptied": {"height_A": -1.17, "neighbours_A": {"Si": [2.48], "Mo": [2.54, 2.62, 2.65, 2.7, 2.71, 2.79, 3.01, 3.04, 3.06], "N": [3.11]}, "next_atom_beyond_those_A": 3.2, "Voronoi_volume_A3": 15.3}, "nearest_atom_to_that_site_now_A": 2.4, "Ir_to_that_A": 2.47, "over_the_lowest_form_eV": {"r²SCAN": 1.83}}, {"form": "E", "Ir": {"height_A": -0.9, "neighbours_A": {"N": [2.31], "Mo": [2.64, 2.71, 2.76, 2.77, 2.81, 2.84, 2.88, 3.0], "Si": [2.72]}, "next_atom_beyond_those_A": 3.29, "Voronoi_volume_A3": 15.5, "from_the_nearest_Mo_site_A": 0.1, "Bader_charge_e": -1.02}, "emptiest_Mo_site_before_it_was_emptied": {"height_A": -3.21, "neighbours_A": {"Mo": [2.58, 2.7, 2.71, 2.71, 2.72, 2.72, 2.74, 2.75, 3.12, 3.14, 3.14, 3.18, 3.19, 3.19]}, "next_atom_beyond_those_A": 4.28, "Voronoi_volume_A3": 15.4}, "nearest_atom_to_that_site_now_A": 2.36, "Ir_to_that_A": 3.26, "over_the_lowest_form_eV": {"r²SCAN": 3.05}}], "lowest_form_over_the_lowest_state_of_Ir_here_eV": {"r²SCAN": 1.11, "PBEsol": 1.21, "RPBE": 0.96}, "main_hops": [{"hop": 1, "between_forms": ["D", "C"], "atoms_that_move_A": [["Ir", 2.46]], "Ir_at_the_top": {"height_A": -1.93, "neighbours_A": {"Mo": [2.56, 2.59, 2.64, 2.69, 2.7, 2.78, 3.05]}, "next_atom_beyond_those_A": 3.28, "Voronoi_volume_A3": 18.7, "Bader_charge_e": -1.09}, "top_over_its_two_ends_eV": {"r²SCAN": [1.46, 1.6]}, "top_over_the_lowest_form_eV": {"r²SCAN": 3.29}}, {"hop": 2, "between_forms": ["E", "B"], "atoms_that_move_A": [["Mo", 2.25]], "Mo_at_the_top": {"height_A": -1.84, "neighbours_A": {"Mo": [2.62, 2.63, 2.68, 2.7, 2.73], "Ir": [2.78], "N": [2.86]}, "next_atom_beyond_those_A": 3.18, "Voronoi_volume_A3": 18.3, "Bader_charge_e": 0.29}, "top_over_its_two_ends_eV": {"r²SCAN": [0.28, 2.11]}, "top_over_the_lowest_form_eV": {"r²SCAN": 3.33}}, {"hop": 3, "between_forms": ["one that isn't listed", "one that isn't listed"], "atoms_that_move_A": [["Mo", 2.2]], "Mo_at_the_top": {"height_A": -0.94, "neighbours_A": {"N": [2.07]}, "next_atom_beyond_those_A": 2.58, "Voronoi_volume_A3": 17.9, "Bader_charge_e": 0.61}, "top_over_the_lowest_form_eV": {"r²SCAN": 3.34}}, {"hop": 4, "between_forms": ["one that isn't listed", "E"], "atoms_that_move_A": [["Mo", 2.54], ["Mo", 1.11], ["Mo", 1.0]], "Mo_at_the_top": {"height_A": -1.44, "neighbours_A": {"Si": [2.5], "Mo": [2.58, 2.6, 2.63, 2.73, 2.74, 2.78, 3.0], "N": [2.73], "Ir": [2.89]}, "next_atom_beyond_those_A": 3.29, "Voronoi_volume_A3": 16.4, "Bader_charge_e": 0.12}, "top_over_the_lowest_form_eV": {"r²SCAN": 3.34}}], "lowest_route_along_[-111]": {"hops_in_a_repeat": 39, "repeat_A": {"[-111]": 13.64, "[1-12]": 7.72}, "highest_hop": 4, "migration_barrier_eV": {"r²SCAN": 3.34, "PBEsol": 3.23, "RPBE": 3.0}}, "lowest_route_along_[1-12]": {"hops_in_a_repeat": 39, "repeat_A": {"[-111]": 13.64, "[1-12]": 7.72}, "highest_hop": 4, "migration_barrier_eV": {"r²SCAN": 3.34, "PBEsol": 3.23, "RPBE": 3.0}}}, {"defect": "Ir as an interstitial, or on a site beside an interstitial Mo atom", "searched": {"PET-MAD": {"starts": 312, "forms": 129, "paths": 949}, "r²SCAN": {"forms": 31, "paths": 14, "further_tops_looked_at": 48}}, "forms": [{"form": "A", "Ir": {"height_A": -1.14, "neighbours_A": {"Si": [2.32], "Mo": [2.61, 2.69, 2.74, 2.76, 2.83, 2.85, 2.87, 2.88, 2.99, 3.06], "N": [2.96]}, "next_atom_beyond_those_A": 3.31, "Voronoi_volume_A3": 15.3, "from_the_nearest_Mo_site_A": 0.26, "Bader_charge_e": -1.63}, "Mo_atom_farthest_off_a_site": {"height_A": 0.83, "neighbours_A": {"N": [2.22, 2.23, 2.33], "Mo": [2.45, 2.48], "Si": [2.71, 2.76]}, "next_atom_beyond_those_A": 2.82, "Voronoi_volume_A3": 14.1, "from_the_nearest_Mo_site_A": 2.32}, "Ir_to_that_A": 2.85, "host_atoms_well_off_their_sites": 1, "over_the_lowest_form_eV": {"r²SCAN": 0.0}}, {"form": "B", "Ir": {"height_A": 0.82, "neighbours_A": {"N": [2.15, 2.17, 2.33], "Si": [2.45, 2.62], "Mo": [2.51, 2.63]}, "next_atom_beyond_those_A": 2.81, "Voronoi_volume_A3": 13.7, "from_the_nearest_Mo_site_A": 2.3, "Bader_charge_e": -0.36}, "over_the_lowest_form_eV": {"r²SCAN": 1.56}}, {"form": "C", "Ir": {"height_A": -1.14, "neighbours_A": {"Si": [2.4], "Mo": [2.4, 2.53, 2.57, 2.62, 2.72, 2.73, 2.83, 2.89]}, "next_atom_beyond_those_A": 3.3, "Voronoi_volume_A3": 14.5, "from_the_nearest_Mo_site_A": 0.79, "Bader_charge_e": -1.5}, "Mo_atom_farthest_off_a_site": {"height_A": 0.08, "neighbours_A": {"N": [2.13, 2.29], "Mo": [2.29, 2.66], "Ir": [2.4], "Si": [2.63]}, "next_atom_beyond_those_A": 2.87, "Voronoi_volume_A3": 13.5, "from_the_nearest_Mo_site_A": 1.75}, "Ir_to_that_A": 2.4, "host_atoms_well_off_their_sites": 1, "over_the_lowest_form_eV": {"r²SCAN": 1.6}}, {"form": "D", "Ir": {"height_A": 0.22, "neighbours_A": {"N": [2.12, 2.57, 2.78], "Mo": [2.39, 2.42, 2.43], "Si": [2.68]}, "next_atom_beyond_those_A": 2.83, "Voronoi_volume_A3": 13.3, "from_the_nearest_Mo_site_A": 2.01, "Bader_charge_e": -0.62}, "over_the_lowest_form_eV": {"r²SCAN": 2.85}}, {"form": "E", "Ir": {"height_A": 0.66, "neighbours_A": {"N": [2.1, 2.33], "Si": [2.32, 2.35, 2.68], "Mo": [2.45, 2.62, 2.66]}, "next_atom_beyond_those_A": 2.91, "Voronoi_volume_A3": 15.1, "from_the_nearest_Mo_site_A": 2.19, "Bader_charge_e": -1.0}, "over_the_lowest_form_eV": {"r²SCAN": 3.36}}], "lowest_form_over_the_lowest_state_of_Ir_here_eV": {"r²SCAN": 1.19, "PBEsol": 1.23, "RPBE": 1.28}, "main_hops": [{"hop": 1, "between_forms": ["B", "C"], "atoms_that_move_A": [["Ir", 2.54], ["Mo", 1.66]], "Ir_at_the_top": {"height_A": 0.13, "neighbours_A": {"N": [2.15, 2.68, 2.8], "Mo": [2.4, 2.5, 2.58, 2.62], "Si": [2.48]}, "next_atom_beyond_those_A": 2.99, "Voronoi_volume_A3": 15.5, "Bader_charge_e": -0.6}, "top_over_its_two_ends_eV": {"r²SCAN": [3.03, 3.0]}, "top_over_the_lowest_form_eV": {"r²SCAN": 4.6}}, {"hop": 2, "between_forms": ["E", "D"], "atoms_that_move_A": [["Ir", 3.31]], "Ir_at_the_top": {"height_A": 0.32, "neighbours_A": {"N": [2.19, 2.45, 2.81], "Mo": [2.26, 2.52, 2.7], "Si": [2.4, 2.5]}, "next_atom_beyond_those_A": 3.14, "Voronoi_volume_A3": 14.1, "Bader_charge_e": -0.67}, "top_over_its_two_ends_eV": {"r²SCAN": [1.32, 1.83]}, "top_over_the_lowest_form_eV": {"r²SCAN": 4.68}}], "lowest_route_along_[-111]": {"hops_in_a_repeat": 11, "repeat_A": {"[-111]": 13.64, "[1-12]": 0.0}, "highest_hop": 1, "migration_barrier_eV": {"r²SCAN": 4.6, "PBEsol": 4.52, "RPBE": 4.11}}, "lowest_route_along_[1-12]": {"hops_in_a_repeat": 8, "repeat_A": {"[-111]": 13.64, "[1-12]": 7.72}, "highest_hop": 2, "migration_barrier_eV": {"r²SCAN": 4.68, "PBEsol": 4.59, "RPBE": 4.2}}}], "result": {"in the perfect crystal": {"carried_in_r²SCAN_by": "Ir in place of Mo, with one Mo vacancy", "activation_energy_eV": {"r²SCAN": 3.78, "PBEsol": 3.62, "RPBE": 3.36}}, "along [-111]": {"carried_in_r²SCAN_by": "Ir in place of Mo, with one Mo vacancy", "activation_energy_eV": {"r²SCAN": 4.45, "PBEsol": 4.45, "RPBE": 3.96}}, "along [1-12]": {"carried_in_r²SCAN_by": "Ir in place of Mo, with one Mo vacancy", "activation_energy_eV": {"r²SCAN": 4.45, "PBEsol": 4.45, "RPBE": 3.96}}, "segregation_energy_eV_negative_if_bound": {"r²SCAN": -1.8, "PBEsol": -1.68, "RPBE": -1.64}, "easiest_top_over_the_lowest_state_in_the_perfect_crystal_eV": {"r²SCAN": 2.65, "PBEsol": 2.77, "RPBE": 2.32}, "easiest_direction_less_the_perfect_crystal_eV": {"r²SCAN": 0.67, "PBEsol": 0.83, "RPBE": 0.6}, "agreement": "The methods agree on the sign. In r²SCAN, PBEsol and RPBE the activation energy is higher along the interface. They span 0.23 eV, or 28% of the largest.", "with_the_segregation_energy_counted": {"about": "That difference plus the segregation energy is the change in the activation energy of the flux of Ir, while it's dilute and in equilibrium with the perfect crystal. A strongly bound one soon fills its sites, and then gains less.", "easiest_direction_less_the_perfect_crystal_eV": {"r²SCAN": -1.13, "PBEsol": -0.85, "RPBE": -1.04}, "agreement": "The methods agree on the sign. In r²SCAN, PBEsol and RPBE that flux has a lower activation energy along the interface. They span 0.28 eV, or 25% of the largest."}, "log10_rates": {"about": "The common logarithm of (kT/h) exp(−E/kT), per second, with that activation energy as E. The prefactor is assumed, and entropies and correlation are left out, so it may be off by a few powers of ten.", "at_100_C": {"easiest direction": {"r²SCAN": -47.2, "PBEsol": -47.2, "RPBE": -40.6, "spread": 6.6}, "perfect crystal": {"r²SCAN": -38.2, "PBEsol": -36.0, "RPBE": -32.5, "spread": 5.7}}, "at_400_C": {"easiest direction": {"r²SCAN": -20.2, "PBEsol": -20.2, "RPBE": -16.5, "spread": 3.7}, "perfect crystal": {"r²SCAN": -15.2, "PBEsol": -14.0, "RPBE": -12.0, "spread": 3.2}}}}, "structures": {"of": "Ir in place of Mo, with one Mo vacancy, at the interface, relaxed in r²SCAN", "cell_A": [[0.0, 7.7175, 0.0], [-13.6428, 0.0, 0.0], [-1.589, -1.1952, 25.0863]], "interface_at_z_A": 12.54, "symbols": "Si Si Si N N N N Si Si Si N N N N Si Si Si N N N N Si Si Si N N N N Mo Mo Mo Mo Mo Mo Mo Mo Mo Mo Mo Mo Mo Mo Mo Si Si Si N N N N Si Si Si N N N N Si Si Si N N N N Si Si Si N N N N Si Si Si N N N N Si Si Si N N N N Si Si Si N N N N Si Si Si N N N N Si Si Si N N N N Si Si Si N N N N Si Si Si N N N N Si Si Si N N N N Mo Mo Mo Mo Mo Mo Mo Mo Mo Mo Mo Mo Mo Mo Mo Mo Mo Mo Mo Mo Mo Mo Mo Mo Mo Mo Mo Mo Mo Mo Mo Mo Mo Mo Mo Mo Mo Mo Mo Mo Mo Mo Mo Mo Mo Mo Mo Mo Mo Mo Mo Mo Mo Mo Mo Mo Mo Mo Mo Mo Mo Mo Mo Mo Mo Mo Mo Mo Mo Mo Mo Mo Mo Ir", "lowest_form_A": [[9.63, -4.1, 22.18], [-1.19, -5.26, 22.12], [12.06, -2.25, 22.22], [11.38, -3.87, 22.22], [2.11, -6.22, 22.03], [4.59, -2.75, 22.1], [0.18, -2.31, 22.12], [2.8, -7.81, 22.19], [5.65, -1.38, 22.23], [5.24, -6.07, 22.21], [4.56, -7.69, 22.33], [8.88, -2.52, 22.06], [11.42, -6.69, 22.07], [7.01, -6.26, 22.09], [4.11, -3.5, 23.59], [1.15, -2.23, 23.54], [1.59, -5.35, 23.43], [2.31, -3.69, 23.6], [11.53, -1.48, 23.74], [9.19, -5.05, 23.57], [-0.11, -5.2, 23.43], [10.86, -7.47, 23.51], [8.02, -6.38, 23.5], [8.47, -1.66, 23.51], [9.13, -7.75, 23.43], [4.64, -5.18, 23.58], [2.15, -8.51, 23.64], [6.74, -1.38, 23.62], [0.75, -1.39, 0.42], [13.55, -6.65, 0.54], [12.49, -4.07, 0.39], [3.42, -1.67, 0.67], [2.6, -6.6, 0.42], [1.51, -4.14, 0.4], [6.21, -1.46, 0.73], [5.22, -6.84, 0.3], [4.5, -4.03, 0.4], [8.9, -1.39, 0.49], [7.96, -6.63, 0.38], [7.21, -4.07, 0.36], [11.67, -1.36, 0.4], [10.69, -6.55, 0.6], [9.84, -3.82, 0.47], [9.58, -4.13, 13.38], [-0.65, -4.44, 13.58], [11.94, -2.08, 13.45], [11.34, -3.81, 13.37], [2.08, -6.3, 13.34], [4.47, -2.73, 13.51], [-0.05, -2.76, 13.76], [2.72, -8.02, 13.56], [5.58, -1.38, 13.58], [5.09, -6.12, 13.58], [4.45, -7.75, 13.66], [8.88, -2.52, 13.48], [11.28, -6.98, 13.15], [6.82, -6.37, 13.46], [4.0, -3.64, 14.9], [1.16, -2.49, 14.99], [1.6, -5.49, 14.85], [2.25, -3.86, 14.84], [11.51, -1.37, 14.96], [9.07, -4.93, 14.88], [-0.15, -5.29, 14.99], [10.8, -7.5, 14.77], [7.96, -6.3, 14.8], [8.36, -1.62, 14.85], [9.02, -7.71, 14.71], [4.7, -5.23, 15.01], [2.17, -1.06, 15.01], [6.6, -1.44, 14.98], [9.59, -4.06, 16.31], [12.4, -5.29, 16.33], [12.06, -2.25, 16.37], [11.36, -3.87, 16.29], [2.05, -6.32, 16.34], [4.5, -2.81, 16.37], [0.18, -2.41, 16.43], [2.77, -7.92, 16.42], [5.58, -1.42, 16.41], [5.26, -6.1, 16.41], [4.53, -7.72, 16.4], [8.84, -2.46, 16.32], [11.32, -6.68, 16.26], [7.02, -6.26, 16.32], [4.0, -3.65, 17.82], [1.19, -2.42, 17.85], [1.52, -5.45, 17.76], [2.24, -3.84, 17.79], [11.57, -1.4, 17.82], [9.09, -4.88, 17.77], [-0.25, -5.32, 17.78], [10.82, -7.52, 17.74], [8.02, -6.29, 17.76], [8.35, -1.61, 17.77], [9.06, -7.71, 17.73], [4.78, -5.24, 17.84], [2.26, -1.01, 17.86], [6.58, -1.44, 17.84], [9.6, -4.06, 19.23], [12.41, -5.28, 19.22], [12.07, -2.24, 19.27], [11.36, -3.86, 19.24], [2.04, -6.28, 19.21], [4.53, -2.81, 19.25], [0.2, -2.37, 19.28], [2.8, -7.87, 19.29], [5.6, -1.4, 19.29], [5.28, -6.08, 19.29], [4.56, -7.69, 19.32], [8.84, -2.46, 19.22], [11.35, -6.7, 19.19], [7.04, -6.26, 19.22], [4.04, -3.63, 20.7], [1.21, -2.37, 20.7], [1.54, -5.4, 20.62], [2.26, -3.79, 20.71], [11.56, -1.42, 20.73], [9.12, -4.91, 20.68], [-0.23, -5.27, 20.64], [10.84, -7.53, 20.64], [8.03, -6.29, 20.66], [8.36, -1.62, 20.66], [9.08, -7.72, 20.67], [4.78, -5.23, 20.73], [2.28, -8.68, 20.74], [6.6, -1.41, 20.73], [13.48, -2.74, 2.61], [12.57, -0.18, 2.68], [11.67, -5.27, 2.66], [2.57, -2.8, 2.69], [1.66, -0.2, 2.65], [0.74, -5.32, 2.7], [5.34, -2.79, 2.75], [4.4, -0.17, 2.69], [3.49, -5.36, 2.58], [8.05, -2.75, 2.73], [7.15, -7.82, 2.73], [6.24, -5.31, 2.61], [10.76, -2.7, 2.68], [9.84, -0.16, 2.69], [8.94, -5.28, 2.68], [12.58, -4.01, 4.92], [11.68, -1.45, 4.92], [10.77, -6.59, 4.92], [1.66, -4.04, 4.9], [0.75, -1.46, 4.9], [-0.15, -6.6, 4.9], [4.4, -4.05, 4.9], [3.48, -1.46, 4.91], [2.58, -6.61, 4.91], [7.14, -4.04, 4.93], [6.22, -1.45, 4.93], [5.3, -6.6, 4.89], [9.87, -4.02, 4.93], [8.94, -1.45, 4.92], [8.04, -6.59, 4.9], [11.68, -5.31, 7.15], [10.78, -2.71, 7.16], [9.87, -7.87, 7.16], [0.75, -5.31, 7.13], [-0.16, -2.74, 7.16], [12.57, -7.87, 7.18], [3.49, -5.32, 7.12], [2.58, -2.74, 7.13], [1.66, -7.89, 7.13], [6.24, -5.3, 7.14], [5.32, -2.74, 7.14], [4.41, -7.88, 7.12], [8.99, -5.29, 7.17], [8.06, -2.72, 7.15], [7.14, -7.88, 7.14], [10.74, -6.59, 9.46], [9.93, -3.94, 9.37], [8.96, -1.46, 9.45], [-0.17, -6.55, 9.38], [12.58, -4.0, 9.39], [11.66, -1.42, 9.49], [2.58, -6.57, 9.32], [1.7, -4.04, 9.38], [0.76, -1.45, 9.35], [5.33, -6.58, 9.34], [4.41, -4.02, 9.35], [3.49, -1.48, 9.36], [8.02, -6.67, 9.34], [7.16, -4.02, 9.34], [6.24, -1.45, 9.36], [9.86, -7.76, 11.7], [7.99, -2.62, 11.65], [12.55, -7.93, 11.64], [11.65, -5.44, 11.71], [1.63, -7.84, 11.45], [0.75, -5.37, 11.58], [0.08, -2.73, 11.54], [4.47, -7.86, 11.4], [3.46, -5.35, 11.59], [2.63, -2.68, 11.62], [7.22, -7.71, 11.66], [6.24, -5.28, 11.52], [5.39, -2.84, 11.56], [8.93, -5.16, 11.36]], "top_of_the_easiest_route_A": [[9.63, -4.1, 22.18], [-1.19, -5.26, 22.12], [12.06, -2.25, 22.22], [11.38, -3.87, 22.22], [2.11, -6.22, 22.03], [4.59, -2.75, 22.1], [0.18, -2.31, 22.12], [2.8, -7.81, 22.19], [5.65, -1.38, 22.23], [5.24, -6.07, 22.21], [4.56, -7.69, 22.33], [8.88, -2.52, 22.06], [11.42, -6.69, 22.07], [7.01, -6.26, 22.09], [4.11, -3.5, 23.59], [1.15, -2.23, 23.54], [1.59, -5.35, 23.43], [2.31, -3.69, 23.6], [11.53, -1.48, 23.74], [9.19, -5.05, 23.57], [-0.11, -5.2, 23.43], [10.86, -7.47, 23.51], [8.02, -6.38, 23.5], [8.47, -1.66, 23.51], [9.13, -7.75, 23.43], [4.64, -5.18, 23.58], [2.15, -8.51, 23.64], [6.74, -1.38, 23.62], [0.75, -1.39, 0.42], [13.55, -6.65, 0.54], [12.49, -4.07, 0.39], [3.42, -1.67, 0.67], [2.6, -6.6, 0.42], [1.51, -4.14, 0.4], [6.21, -1.46, 0.73], [5.22, -6.84, 0.3], [4.5, -4.03, 0.4], [8.9, -1.39, 0.49], [7.96, -6.63, 0.38], [7.21, -4.07, 0.36], [11.67, -1.36, 0.4], [10.69, -6.55, 0.6], [9.84, -3.82, 0.47], [9.55, -4.24, 13.5], [-0.65, -4.39, 13.55], [12.36, -1.61, 13.47], [11.29, -4.08, 13.34], [2.13, -6.32, 13.32], [4.55, -2.67, 13.48], [0.01, -2.73, 13.78], [2.87, -8.02, 13.51], [5.75, -1.34, 13.49], [5.3, -6.06, 13.45], [4.6, -7.71, 13.52], [8.99, -2.56, 13.47], [11.32, -7.08, 13.17], [7.07, -6.37, 13.37], [4.1, -3.63, 14.85], [1.26, -2.51, 14.98], [1.64, -5.5, 14.82], [2.34, -3.88, 14.8], [11.67, -1.3, 15.01], [9.09, -4.97, 14.99], [-0.11, -5.26, 14.95], [10.87, -7.49, 14.84], [8.03, -6.35, 14.84], [8.43, -1.65, 14.85], [9.12, -7.74, 14.71], [4.86, -5.22, 14.92], [2.27, -1.06, 14.98], [6.69, -1.45, 14.95], [9.65, -4.06, 16.36], [12.46, -5.27, 16.32], [12.15, -2.25, 16.38], [11.42, -3.85, 16.28], [2.09, -6.32, 16.31], [4.57, -2.82, 16.34], [0.27, -2.42, 16.42], [2.83, -7.92, 16.39], [5.64, -1.43, 16.37], [5.31, -6.11, 16.35], [4.59, -7.72, 16.34], [8.91, -2.46, 16.33], [11.37, -6.64, 16.29], [7.07, -6.31, 16.32], [4.06, -3.66, 17.79], [1.25, -2.42, 17.85], [1.57, -5.45, 17.75], [2.29, -3.84, 17.78], [11.63, -1.39, 17.81], [9.13, -4.88, 17.8], [-0.2, -5.31, 17.77], [10.87, -7.52, 17.75], [8.06, -6.29, 17.77], [8.39, -1.61, 17.77], [9.11, -7.71, 17.73], [4.82, -5.25, 17.8], [2.31, -1.01, 17.85], [6.62, -1.44, 17.82], [9.63, -4.05, 19.25], [12.44, -5.28, 19.21], [12.11, -2.24, 19.27], [11.39, -3.86, 19.24], [2.06, -6.28, 19.2], [4.57, -2.82, 19.23], [0.24, -2.37, 19.27], [2.82, -7.87, 19.28], [5.63, -1.4, 19.27], [5.3, -6.09, 19.26], [4.58, -7.7, 19.3], [8.86, -2.46, 19.22], [11.38, -6.69, 19.2], [7.07, -6.26, 19.22], [4.05, -3.63, 20.69], [1.23, -2.37, 20.71], [1.55, -5.4, 20.62], [2.27, -3.79, 20.71], [11.58, -1.42, 20.72], [9.13, -4.91, 20.69], [-0.21, -5.27, 20.64], [10.85, -7.53, 20.65], [8.04, -6.29, 20.66], [8.37, -1.62, 20.67], [9.09, -7.72, 20.67], [4.79, -5.24, 20.71], [2.3, -8.68, 20.74], [6.61, -1.41, 20.72], [13.46, -2.74, 2.61], [12.56, -0.18, 2.68], [11.65, -5.27, 2.67], [2.55, -2.8, 2.69], [1.65, -0.2, 2.65], [0.72, -5.32, 2.71], [5.32, -2.79, 2.76], [4.38, -0.17, 2.69], [3.48, -5.36, 2.58], [8.03, -2.76, 2.73], [7.13, -7.82, 2.73], [6.22, -5.32, 2.62], [10.74, -2.71, 2.69], [9.82, -0.16, 2.69], [8.92, -5.28, 2.69], [12.54, -4.02, 4.92], [11.64, -1.46, 4.92], [10.73, -6.6, 4.92], [1.63, -4.05, 4.91], [0.72, -1.46, 4.9], [-0.2, -6.6, 4.9], [4.36, -4.05, 4.9], [3.45, -1.46, 4.92], [2.54, -6.62, 4.91], [7.1, -4.06, 4.94], [6.19, -1.47, 4.94], [5.26, -6.61, 4.91], [9.83, -4.03, 4.94], [8.9, -1.47, 4.94], [8.01, -6.6, 4.91], [11.61, -5.32, 7.17], [10.7, -2.74, 7.2], [9.81, -7.9, 7.17], [0.7, -5.32, 7.14], [-0.22, -2.75, 7.17], [12.51, -7.89, 7.16], [3.45, -5.34, 7.13], [2.51, -2.75, 7.12], [1.62, -7.89, 7.13], [6.17, -5.33, 7.14], [5.25, -2.75, 7.12], [4.37, -7.88, 7.16], [8.91, -5.33, 7.14], [8.0, -2.75, 7.19], [7.07, -7.89, 7.18], [10.61, -6.65, 9.44], [9.79, -4.06, 9.45], [8.84, -1.48, 9.52], [-0.24, -6.56, 9.37], [12.49, -4.04, 9.42], [11.58, -1.46, 9.45], [2.53, -6.58, 9.35], [1.64, -4.05, 9.37], [0.71, -1.46, 9.34], [5.89, -5.41, 11.1], [4.33, -4.01, 9.27], [3.43, -1.49, 9.33], [7.93, -6.67, 9.3], [7.09, -4.04, 9.27], [6.13, -1.48, 9.44], [9.85, -7.97, 11.94], [8.58, -5.53, 11.59], [7.91, -2.88, 11.65], [12.58, -7.89, 11.55], [11.4, -5.52, 11.74], [10.74, -2.71, 11.69], [1.6, -7.83, 11.47], [0.68, -5.36, 11.56], [0.04, -2.72, 11.5], [3.3, -5.29, 11.59], [2.65, -2.64, 11.58], [4.52, -7.76, 11.23], [5.3, -2.91, 11.54], [7.21, -7.9, 11.67]]}, "run_times": ["search for forms and paths on the learned potential PET-MAD, 32 runs (127 to 203 atoms): 2 to 5,962 s each on 8 vCPUs (AMD EPYC 9755).", "search for forms and paths on the learned potential PET-MAD, 2 runs (201 to 203 atoms): 8,169 to 15,871 s each on 16 vCPUs (AMD EPYC 9755).", "force constants on the learned potential PET-MAD, from which DFT's optimiser starts, 28 runs (201 to 203 atoms): 75 to 628 s each on 8 vCPUs (AMD EPYC 9755).", "r²SCAN relaxations of forms, paths and saddles in the DFT code, 39 runs (201 to 203 atoms): 12 to 425 s each on one H100.", "r²SCAN single point, with a search for lower electronic states, in the DFT code, 23 runs (127 to 203 atoms): 46 to 77 s each on one H100.", "PBEsol stresses of the perfect crystal, for its lattice, in the DFT code (1 atoms): 5 s on 16 vCPUs (AMD EPYC).", "PBEsol single point, with a search for lower electronic states, in the DFT code, 10 runs (127 to 203 atoms): 25 to 37 s each on one H100.", "RPBE stresses of the perfect crystal, for its lattice, in the DFT code (1 atoms): 4 s on 16 vCPUs (AMD EPYC).", "RPBE single point, with a search for lower electronic states, in the DFT code, 10 runs (127 to 203 atoms): 19 to 29 s each on one H100.", "PBEsol single point, with a search for lower electronic states, in the DFT code (202 atoms): 24 s on one H200.", "RPBE single point, with a search for lower electronic states, in the DFT code (202 atoms): 27 s on one H200.", "r²SCAN relaxations of forms, paths and saddles in the DFT code, 6 runs (127 to 128 atoms): 240 to 990 s each on 16 vCPUs (AMD EPYC 9755, Intel Xeon 6975P-C).", "r²SCAN single point, with a search for lower electronic states, in the DFT code (128 atoms): 310 s on 16 vCPUs (AMD EPYC).", "PBEsol single point, with a search for lower electronic states, in the DFT code (128 atoms): 217 s on 16 vCPUs (AMD EPYC).", "RPBE single point, with a search for lower electronic states, in the DFT code (128 atoms): 160 s on 16 vCPUs (AMD EPYC)."]}